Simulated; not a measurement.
{"formula": "Mg2ZnN2", "space_group": "C2/m", "property": "electronic permittivity and Born charges", "method": {"name": "HSE06 perturbation theory, with the ions held, on the structure from r²SCAN", "program": "dft", "known_error": "In our tests of HSE06 on 19 crystals without moments, the electronic permittivity was typically 2% from the measured one, and at worst 35% too low."}, "notes": ["The indices and the reflectance, at normal incidence, hold well below the gap and above the vibrations, and the polarisability is by Clausius and Mossotti's relation. A single permittivity is a mean over directions, and the single index and the reflectance follow from the mean electronic permittivity. The principal indices are listed lowest first, and the birefringence is their spread.", "Tensors have x along a and y in the plane of a and b, and a Born tensor is that of the atom at its site's listed position, with a row for each direction of the field. An element's sites are numbered in the structure's order.", "The structure's stability wasn't tested in HSE06."], "caution": "Some of these results are doubtful; see the notes after them.", "values": {"electronic_permittivity": 4.92, "refractive_index": 2.22, "principal_refractive_indices": [2.05, 2.224, 2.37], "birefringence": 0.32, "reflectance_below_the_gap": 0.143, "electronic_polarisability_Å3_per_formula_unit": 8.97, "electronic_permittivity_tensor": [[5.16, 0, 0.31], [0, 4.2, 0], [0.31, 0, 5.4]], "born_charges_e": [{"site": "Mg1", "mean": 1.84, "tensor": [[1.93, 0, 0.1], [0, 1.88, 0], [0.12, 0, 1.72]]}, {"site": "Mg2", "mean": 1.79, "tensor": [[1.73, 0, -0.06], [0, 1.82, 0], [-0.11, 0, 1.83]]}, {"site": "Zn", "mean": 1.43, "tensor": [[1.78, 0, 0.21], [0, 0.32, 0], [0.24, 0, 2.18]]}, {"site": "N1", "mean": -2.56, "tensor": [[-2.86, 0, -0.47], [0, -2.06, 0], [-0.22, 0, -2.75]]}, {"site": "N2", "mean": -2.51, "tensor": [[-2.57, 0, 0.22], [0, -1.96, 0], [-0.03, 0, -2.99]]}]}, "structure": {"cell": {"a": 11.135, "b": 3.872, "c": 7.379, "beta": 123.53}, "sites": [["Mg", "4i", 0.0535, 0, 0.2299], ["Mg", "4i", 0.3368, 0, 0.999], ["Zn", "4i", 0.3595, 0, 0.3826], ["N", "4i", 0.18, 0, 0.0995], ["N", "4i", 0.476, 0, 0.6911]], "relaxed_in": "r²SCAN", "starting_structure": "a calculated one from the Alexandria database"}, "ground_state": {"method": "r²SCAN", "program": "dft", "energy_above_hull_meV_per_atom": 67, "magnetic_order": "none"}, "notes_on_the_results": {"notes": ["Those differ slightly, which adds to the error of any difference between the runs, and can by itself fail a check.", "The field's k-mesh was a little too coarse. So HSE06's response is corrected by two thirds of the change that r²SCAN shows from that mesh to a converged one, since HSE06's electronic permittivity changed by about that share in our tests. Uncorrected, the mean electronic permittivity is 4.83.", "Where the gap without exact exchange is narrow or closed, as it is here, HSE06's electronic permittivity can be far off.", "The remaining notes are on the crystal's structure and ground state.", "The crystal lies 67 meV per atom above another structure of this formula, one from our own calculations in space group I4/mmm.", "At its size, the gap in r²SCAN is typically 20 to 40% too narrow, by our tests, and can be under half the real one."]}, "run_times": {"this_property": ["HSE06 single point (10 atoms, 60 k-points): 12 s on 16 vCPUs (AMD EPYC).", "HSE06 DFPT permittivity and Born charges with their ground state (10 atoms, 60 k-points): 8.7 min on 16 vCPUs (AMD EPYC).", "r²SCAN DFPT permittivity and Born charges with their ground state (10 atoms, 60 k-points): 48 s on 16 vCPUs (AMD EPYC).", "r²SCAN DFPT permittivity and Born charges with their ground state (10 atoms, 192 k-points, 720-point k-mesh for the density and further k-points of its own for the field's response): 63 s on 16 vCPUs (AMD EPYC).", "Together these used 2.9 vCPU-hours."]}}